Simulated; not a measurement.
{"formula": "La2ZnIrO6", "space_group": "P2_1/c", "property": "surface energy and band edges", "of": {"face": "(1 1 -3)", "termination": "O, with 3 O at 0.45 Å beneath it as cut"}, "method": {"name": "r²SCAN on a slab, with HSE06 for the band edges that are marked so", "program": "dft", "known_error": "Magnets with a gap are untested, and on ten faces of other crystals ionisation energies were on average 0.8 eV too low in r²SCAN and 0.4 eV off in HSE06, and up to 1.7 and 1.1 too low."}, "notes": ["Those differ slightly, which adds to the error of any difference between the runs, and can by itself fail a check.", "The slab was started in the crystal's magnetic order, and no other was tried at the face.", "The moments are sizes, for each element's outermost atoms, however deep those lie. Each is within a sphere whose radius is about 0.4 of its atom's shortest bond, so a change in that bond at the face changes the value by that alone.", "The cut isn't flat, but goes round some atoms.", "The cut breaks 13.3 La–O (2.41 to 2.78 Å), 6.7 Zn–O (2.07 to 2.12 Å) and 2.2 Ir–O (2.00 Å) bonds per nm², for the two new faces together.", "The slab's atoms weren't shaken in DFT, so any distortion that orders the orbitals at the face may have been missed. In our tests with a U on six faces whose ions have a choice of orbitals, shaking lowered two surface energies, by 12 and 23%.", "The slab is bare and stoichiometric. A learned potential (PET-OMat) chose its cut and starting positions, from which r²SCAN relaxed it, with its middle held. A reconstruction may have been missed.", "The values leave out spin–orbit coupling.", "The remaining notes are on the crystal's structure and ground state.", "The magnetic orders were compared without spin–orbit coupling, which is strong on Ir, and can change which is lowest.", "r²SCAN can choose the wrong magnetic order, or give one to a crystal that really has none."], "caution": "The crystal's structure or ground state is in some doubt; see the notes after the results.", "structure": {"cell": {"a": 5.59, "b": 5.723, "c": 9.631, "beta": 125.12}, "sites": [["La", "4e", 0.2348, 0.0523, 0.7487], ["Zn", "2a", 0, 0, 0], ["Ir", "2d", 0.5, 0, 0.5], ["O", "4e", 0.1552, 0.2052, 0.4516], ["O", "4e", 0.2588, 0.7132, 0.4543], ["O", "4e", 0.3427, 0.0193, 0.2542]], "relaxed_in": "r²SCAN", "starting_structure": "a calculated one from the Materials Project", "slab": {"atoms": 120, "thickness_A": 16.8, "surface_cell": {"a": 8.0, "b": 11.25, "gamma": 89.2}}}, "values": {"surface_energy_J_per_m2": 1.27, "ionisation_energy_eV": 4.52, "electron_affinity_eV": 4.35, "ionisation_energy_hse06_eV": 5.21, "electron_affinity_hse06_eV": 3.78, "gap_at_face_eV": 0.17, "tensile_surface_stress_averaged_over_directions_N_per_m": 1.2, "outer_atoms_move_out_from_slab_middle_A": {"O": -0.2}, "moment_within_spheres_of_topmost_atoms_μB": {"Ir": {"least": 0.41, "greatest": 0.71}}, "their_moment_within_spheres_in_the_crystal_μB": {"Ir": 0.46}}, "ground_state": {"method": "r²SCAN", "program": "dft", "energy_above_hull_meV_per_atom": 12, "magnetic_order": "ferromagnetic", "kind_of_order_is_decided_in_this_method": false}, "notes_on_the_results": {"notes": ["Another cut of this face gives 1.3 J/m².", "The remaining notes are on the crystal's structure and ground state.", "The magnetic order is undecided, since the lowest states are too close to rank with confidence.", "The gap depends on the order: in r²SCAN and on the same k-points, another state, with opposed spins and no net moment, has a gap that is 0.16 eV wider.", "Without a U, the gap in r²SCAN of a compound with moments on an open d shell can be several times too narrow."]}, "run_times": {"this_property": ["The learned potential PET-OMat, first guess at the structure, which DFT may not use (20 atoms): 10 s on 4 vCPUs (Intel Xeon).", "The learned potential PET-OMat, screening and relaxations of candidate slabs, 4 runs (at most 96 atoms): from 90 s (1 face) to 6.7 min (14 faces) on 16 vCPUs, summing to 12 min.", "r²SCAN relaxation in a fixed cell, 10 runs (spin-polarised, cell with vacuum): from 1.9 min (40 atoms, 12 k-points, 7 steps) to 4.0 min (120 atoms, 6 k-points, 7 steps) on 16 vCPUs (AMD EPYC), summing to 28 min.", "r²SCAN single point, 20 runs (spin-polarised): from 21 s (20 atoms, 150 k-points) to 4.8 min (60 atoms, 24 k-points, cell with vacuum) on 16 vCPUs (AMD EPYC), summing to 40 min.", "r²SCAN single point with band energies, 6 runs (spin-polarised): from 14 s (20 atoms, 72 k-points, bands at 1 k-point) to 9.2 min (120 atoms, 12 k-points, bands at 17 k-points, cell with vacuum) on 16 vCPUs (AMD EPYC), summing to 34 min.", "r²SCAN single point with band energies (20 atoms, 36 k-points, bands at 1 k-point, spin-polarised): 20 s on 4 vCPUs (AMD EPYC).", "HSE06 single point with band energies (20 atoms, 36 k-points, bands at 4 k-points, spin-polarised): 90 s on 16 vCPUs (AMD EPYC).", "HSE06 single point, 2 runs (80 atoms, 4 k-points, spin-polarised, cell with vacuum): 2.9 to 3.7 h each on 32 vCPUs (AMD EPYC).", "HSE06 single point, 3 runs (40 atoms, 9 k-points, spin-polarised, cell with vacuum): 49 to 83 min each on 16 vCPUs (AMD EPYC), summing to 3.5 h.", "r²SCAN single point (60 atoms, 100 k-points, spin-polarised, cell with vacuum): 1.8 h on 16 vCPUs (AMD EPYC).", "Together these used 326 vCPU-hours.", "These runs were for 5 cuts of its faces together."]}}